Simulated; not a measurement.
{"material": "amorphous SiO₂/largely crystalline HfO₂ with an oxide layer of 75% B and 25% Nb", "family": "dipole layers between amorphous silica and largely crystalline hafnia", "design": {"dopant": "Nb", "codopant": "B", "share": 75}, "added_cations_1e14_per_cm2": {"B": 5.44, "Nb": 1.81}, "method": "Learned potentials made this structure. NEP89 quenched the two films, and PET-MAD relaxed them, and then, with every mass set to 25 u, melted the middle of the stack at 5000 K, held it at 3200 K for 4.5 ps, cooled it to 1400 K in 9 ps and then to 100 K, and relaxed it. r²SCAN at 500 eV (PAW, Γ point, dipole correction) then relaxed it for up to 12 steps, towards 0.12 eV/Å. Atoms tagged 0 stayed where the potentials put them, and those tagged 2 moved as one body. The undoped stacks' and crystalline oxides' values were calculated beforehand in the DFT code, with the same PAW files. A threshold shift is the vacuum step of a blank, which is the same stack with a layer of HfO₂, less this stack's.", "check_against_measurements": "This method missed its check: for six elements, differences between mean shifts were 0.32 V off, where 0.25 was allowed and predicting no change gives 0.44. That supports a large change's direction, and not its size. The other quantities are unchecked. No measured shift was compared for B. No measured shift was compared for Nb.", "limits": "There is no silicon channel, gate metal or fixed charge, and the layer was put at the interface by hand. The potentials have no explicit long-range electrostatics. PET-MAD's energies favour large dipoles more than r²SCAN's do, so it probably exaggerates differences between layers. The slab's free faces can set its gap. The melt's height is fixed by an assumed volume for each oxide, which the added thickness mostly repeats.", "note": "This is one small glass. Its step scatters from glass to glass by 0.6 to 1.2 V, depending on the layer, so only the mean of many is a prediction. A state's shares are as the DFT code divides it among the atoms, and another division would give other shares.", "zero_of_the_shifts": "The blank only adds HfO₂ to HfO₂, which should shift nothing, yet its vacuum step lies 0.26 ± 0.05 V from that of the stack with no layer, for an unknown cause. So the zero of these shifts is unsure by about that much, and those from the blank were mostly more negative than the measured ones. This layer's mean shift is negative from the blank and positive from the stack with no layer, so the calculation doesn't show which way it moves a threshold.", "threshold_shift_of_all_cells_V": {"mean": -0.099, "standard_error": 0.079, "cells": 126, "mean_from_the_stack_with_no_layer": 0.168}, "r2SCAN": {"vacuum_step_hafnia_less_silica_eV": -2.834, "slab_gap_eV": 3.582, "highest_filled_state_shares": {"Si": 0.02, "O": 0.96, "Hf": 0.0, "Nb": 0.02, "B": 0.0}, "lowest_empty_state_shares": {"Si": 0.0, "O": 0.39, "Hf": 0.61, "Nb": 0.0, "B": 0.0}, "threshold_shift_V": 1.983, "largest_force_left_eV_per_angstrom": 0.114, "dopants": {"B": {"effective_coordination_number": 2.97, "oxygen_bond_angstrom": 1.37, "share_of_its_oxygens_on_Si": 0.13, "share_of_its_oxygens_on_Hf": 0.47}, "Nb": {"effective_coordination_number": 3.93, "oxygen_bond_angstrom": 1.867, "share_of_its_oxygens_on_Si": 0.25, "share_of_its_oxygens_on_Hf": 0.12}}, "Si_O_Si_bridges": 46, "oxygens_on_one_Si": 4, "O_O_bonds": 0}, "structure_from_the_learned_potentials": {"cell_angstrom": [10.5, 10.5, 29.0], "elements": "Si O Si O O O O O O Si O O O O Si Si O Si O Si O O O O Si O Si Si O O Si O O Si Si Si O O O Si O Si O O O Si Si Si Si O O O O O O O O O O O Si Si O O Si O O Si O O O O O O O Hf Hf O O Hf O O O Hf O O Hf O Hf O O Hf O Hf O O Hf Hf O O Hf O O Hf O O O O Hf Hf Hf O O O O O Hf O Hf O O O O O O O O Hf Hf O O O Hf Hf Hf O O O O O O Hf Hf O O O O O Nb O B O B Nb O O O B O O B B O O O B", "tags": "0001010000110101000111100111100111110110010100100001100100011101111000111121211111212121212121111122121121212222111221222221121112212212122212221111111111111111111111", "positions_angstrom": [[9.522, 5.212, 6.409], [1.116, 10.161, 7.62], [8.882, 2.516, 6.402], [2.115, 9.333, 11.167], [2.77, 6.05, 5.577], [8.159, 2.904, 12.461], [8.828, 3.955, 5.626], [6.67, 3.954, 8.975], [2.35, 8.626, 5.695], [1.227, 9.735, 6.03], [1.183, 7.758, 12.928], [5.81, 6.379, 11.475], [7.623, 1.512, 6.135], [4.57, 8.146, 10.174], [9.323, 7.994, 6.349], [3.363, 4.369, 9.149], [2.025, 3.406, 5.314], [4.542, 7.228, 8.86], [2.175, 1.933, 7.365], [3.071, 0.128, 10.92], [8.821, 1.492, 10.399], [0.786, 1.75, 9.547], [2.488, 1.558, 11.516], [5.944, 7.46, 8.041], [6.15, 8.318, 6.661], [4.554, 10.393, 11.518], [7.233, 7.231, 11.507], [9.597, 7.935, 9.507], [2.983, 0.35, 9.308], [8.635, 5.38, 7.777], [1.447, 2.0, 5.908], [6.894, 10.282, 10.301], [6.075, 2.38, 10.953], [6.142, 10.106, 11.714], [9.175, 2.863, 11.207], [1.48, 2.605, 10.775], [1.71, 0.561, 5.187], [4.241, 3.048, 9.332], [4.125, 7.861, 12.949], [3.375, 7.465, 6.145], [9.518, 6.581, 5.567], [6.656, 2.283, 12.464], [7.717, 8.217, 6.241], [4.287, 5.691, 9.391], [3.365, 7.484, 7.77], [2.111, 4.739, 6.291], [1.577, 7.794, 11.359], [8.258, 4.146, 8.752], [6.875, 0.624, 7.302], [3.033, 4.495, 7.586], [9.944, 7.774, 7.855], [6.678, 0.691, 12.8], [0.212, 2.952, 11.72], [5.924, 9.937, 6.754], [8.842, 2.826, 8.0], [9.521, 9.499, 9.968], [4.935, 7.755, 5.69], [0.576, 4.932, 6.789], [10.242, 9.147, 5.661], [0.396, 7.379, 10.317], [8.366, 0.1, 9.738], [5.778, 2.682, 9.402], [5.98, 1.523, 8.294], [8.164, 7.315, 10.124], [4.348, 7.187, 11.515], [8.952, 4.143, 10.212], [6.698, 8.643, 12.134], [1.67, 0.915, 8.517], [10.326, 1.927, 6.031], [8.086, 10.448, 8.147], [2.123, 3.992, 10.162], [2.794, 6.695, 11.189], [3.148, 1.363, 17.976], [10.102, 6.594, 17.954], [1.382, 4.684, 23.808], [1.34, 0.358, 18.248], [8.387, 6.129, 22.278], [6.651, 0.406, 18.276], [5.351, 2.501, 17.852], [10.021, 7.651, 19.676], [2.929, 4.122, 18.356], [1.364, 1.609, 19.983], [6.63, 2.293, 21.802], [9.912, 2.571, 19.713], [1.376, 2.24, 23.746], [6.922, 6.297, 18.03], [3.131, 3.536, 23.385], [1.438, 6.676, 19.979], [6.632, 3.543, 23.389], [10.148, 0.462, 14.339], [4.885, 9.934, 23.805], [3.435, 2.606, 19.725], [10.129, 7.536, 21.787], [3.338, 7.742, 19.716], [8.352, 1.144, 20.175], [0.046, 9.431, 18.963], [8.554, 10.325, 18.451], [4.662, 10.359, 18.285], [6.635, 10.263, 21.992], [8.388, 9.941, 23.803], [6.466, 2.307, 19.565], [3.135, 5.007, 21.993], [8.167, 8.689, 19.526], [6.588, 7.328, 19.65], [10.132, 10.262, 21.981], [4.764, 0.997, 20.118], [3.13, 2.286, 21.797], [5.045, 3.567, 20.192], [4.885, 0.878, 22.283], [10.135, 8.79, 23.371], [1.383, 0.874, 22.27], [10.124, 2.29, 21.791], [2.738, 9.563, 19.07], [8.073, 3.53, 19.235], [8.47, 6.252, 20.157], [8.383, 2.248, 23.754], [4.885, 6.125, 22.282], [0.273, 2.556, 15.29], [3.136, 8.788, 23.375], [6.645, 7.541, 21.796], [3.139, 7.534, 21.792], [3.137, 10.259, 21.984], [4.879, 4.686, 23.813], [2.861, 9.951, 14.341], [4.826, 6.398, 20.193], [1.385, 7.493, 23.74], [3.007, 6.973, 17.826], [1.387, 5.473, 17.913], [8.535, 5.186, 18.142], [8.395, 7.497, 23.753], [6.634, 5.014, 21.999], [5.169, 8.789, 19.482], [8.383, 0.882, 22.276], [1.384, 6.12, 22.274], [3.978, 3.364, 16.746], [4.878, 2.243, 23.759], [0.088, 4.24, 18.869], [4.89, 7.494, 23.751], [8.384, 4.691, 23.81], [10.134, 5.008, 21.989], [5.079, 4.288, 15.458], [6.64, 8.791, 23.381], [10.13, 3.537, 23.381], [1.386, 9.934, 23.796], [2.588, 2.694, 15.548], [1.27, 4.566, 16.186], [8.204, 6.526, 12.591], [8.929, 6.128, 14.832], [9.984, 9.256, 15.197], [8.849, 9.508, 16.646], [8.689, 6.96, 13.775], [8.938, 8.296, 13.973], [1.373, 3.291, 15.647], [2.642, 8.263, 14.175], [5.713, 3.039, 13.539], [4.283, 8.876, 16.972], [9.953, 1.36, 18.166], [0.334, 1.193, 15.284], [3.464, 7.156, 15.546], [8.413, 4.422, 16.358], [5.968, 4.019, 14.472], [8.15, 5.046, 15.186], [0.907, 0.404, 16.271], [7.128, 4.713, 14.366], [0.954, 8.248, 15.526], [3.632, 7.698, 16.761]]}, "structure_after_r2SCAN": {"cell_angstrom": [10.5, 10.5, 29.0], "elements": "Si O Si O O O O O O Si O O O O Si Si O Si O Si O O O O Si O Si Si O O Si O O Si Si Si O O O Si O Si O O O Si Si Si Si O O O O O O O O O O O Si Si O O Si O O Si O O O O O O O Hf Hf O O Hf O O O Hf O O Hf O Hf O O Hf O Hf O O Hf Hf O O Hf O O Hf O O O O Hf Hf Hf O O O O O Hf O Hf O O O O O O O O Hf Hf O O O Hf Hf Hf O O O O O O Hf Hf O O O O O Nb O B O B Nb O O O B O O B B O O O B", "tags": "0001010000110101000111100111100111110110010100100001100100011101111000111121211111212121212121111122121121212222111221222221121112212212122212221111111111111111111111", "positions_angstrom": [[9.522, 5.212, 6.409], [1.116, 10.161, 7.62], [8.882, 2.516, 6.402], [2.12, 9.323, 11.225], [2.77, 6.05, 5.577], [8.18, 2.903, 12.457], [8.828, 3.955, 5.626], [6.67, 3.954, 8.975], [2.35, 8.626, 5.695], [1.227, 9.735, 6.03], [1.236, 7.684, 12.975], [5.842, 6.389, 11.508], [7.623, 1.512, 6.135], [4.582, 8.137, 10.187], [9.323, 7.994, 6.349], [3.368, 4.369, 9.145], [2.025, 3.406, 5.314], [4.542, 7.228, 8.86], [2.175, 1.933, 7.365], [3.061, 0.121, 10.936], [8.828, 1.499, 10.391], [0.794, 1.762, 9.545], [2.483, 1.554, 11.526], [5.944, 7.46, 8.041], [6.15, 8.318, 6.661], [4.55, 10.388, 11.526], [7.255, 7.255, 11.555], [9.616, 7.941, 9.516], [2.966, 0.331, 9.325], [8.635, 5.38, 7.777], [1.447, 2.0, 5.908], [6.904, 10.306, 10.314], [6.05, 2.424, 10.982], [6.14, 10.13, 11.718], [9.188, 2.867, 11.196], [1.489, 2.609, 10.774], [1.71, 0.561, 5.187], [4.241, 3.045, 9.321], [4.132, 7.793, 13.001], [3.375, 7.465, 6.145], [9.518, 6.581, 5.567], [6.669, 2.314, 12.478], [7.717, 8.217, 6.241], [4.298, 5.69, 9.396], [3.365, 7.484, 7.77], [2.111, 4.739, 6.291], [1.597, 7.778, 11.393], [8.258, 4.146, 8.752], [6.875, 0.624, 7.302], [3.033, 4.495, 7.586], [9.944, 7.774, 7.855], [6.654, 0.722, 12.811], [0.219, 2.95, 11.718], [5.924, 9.937, 6.754], [8.842, 2.826, 8.0], [9.53, 9.506, 9.972], [4.935, 7.755, 5.69], [0.576, 4.932, 6.789], [10.242, 9.147, 5.661], [0.415, 7.396, 10.341], [8.374, 0.104, 9.734], [5.778, 2.683, 9.405], [5.98, 1.523, 8.294], [8.2, 7.318, 10.186], [4.369, 7.175, 11.528], [8.957, 4.148, 10.212], [6.692, 8.67, 12.156], [1.67, 0.915, 8.517], [10.326, 1.927, 6.031], [8.086, 10.448, 8.147], [2.135, 3.994, 10.171], [2.818, 6.69, 11.198], [3.251, 1.364, 18.31], [10.285, 6.535, 18.247], [1.538, 4.662, 24.107], [1.504, 0.288, 18.58], [8.544, 6.107, 22.577], [6.835, 0.344, 18.603], [5.469, 2.335, 18.139], [10.18, 7.579, 19.969], [3.15, 4.132, 18.685], [1.502, 1.551, 20.314], [6.786, 2.271, 22.101], [10.074, 2.513, 19.993], [1.532, 2.218, 24.044], [7.086, 6.212, 18.317], [3.287, 3.514, 23.683], [1.612, 6.612, 20.28], [6.788, 3.521, 23.688], [10.323, 0.458, 14.682], [5.041, 9.912, 24.104], [3.603, 2.581, 20.026], [10.285, 7.514, 22.086], [3.504, 7.71, 19.987], [8.516, 1.098, 20.481], [0.211, 9.357, 19.284], [8.727, 10.243, 18.713], [4.811, 10.383, 18.551], [6.791, 10.241, 22.29], [8.544, 9.919, 24.102], [6.654, 2.222, 19.855], [3.291, 4.985, 22.292], [8.331, 8.617, 19.804], [6.752, 7.262, 19.923], [10.288, 10.24, 22.28], [4.925, 0.95, 20.424], [3.286, 2.264, 22.096], [5.244, 3.511, 20.447], [5.042, 0.855, 22.582], [10.291, 8.768, 23.67], [1.539, 0.852, 22.569], [10.28, 2.268, 22.09], [2.93, 9.56, 19.467], [8.238, 3.446, 19.432], [8.636, 6.183, 20.447], [8.54, 2.226, 24.053], [5.042, 6.103, 22.58], [0.56, 2.489, 15.665], [3.293, 8.766, 23.674], [6.802, 7.519, 22.095], [3.295, 7.512, 22.091], [3.293, 10.237, 22.283], [5.035, 4.664, 24.112], [2.813, 9.891, 14.33], [4.984, 6.369, 20.501], [1.541, 7.471, 24.039], [3.097, 7.042, 18.064], [1.583, 5.427, 18.204], [8.714, 5.133, 18.384], [8.551, 7.475, 24.052], [6.79, 4.992, 22.298], [5.344, 8.692, 19.595], [8.539, 0.859, 22.575], [1.54, 6.098, 22.573], [4.196, 3.354, 17.038], [5.034, 2.221, 24.057], [0.28, 4.164, 19.129], [5.046, 7.472, 24.05], [8.54, 4.669, 24.108], [10.29, 4.985, 22.288], [5.387, 4.132, 15.739], [6.796, 8.769, 23.68], [10.287, 3.515, 23.679], [1.542, 9.912, 24.094], [2.893, 2.628, 15.795], [1.603, 4.5, 16.481], [8.197, 6.594, 12.704], [9.023, 6.211, 14.931], [10.026, 9.208, 15.382], [8.982, 9.406, 16.928], [8.714, 7.03, 13.871], [8.95, 8.373, 14.092], [1.674, 3.215, 15.945], [2.672, 8.196, 14.239], [5.824, 3.085, 13.636], [4.233, 9.021, 17.188], [10.124, 1.287, 18.464], [0.569, 1.118, 15.635], [3.506, 7.252, 15.754], [8.686, 4.532, 16.546], [6.192, 3.934, 14.65], [8.354, 5.081, 15.344], [1.119, 0.301, 16.602], [7.373, 4.592, 14.551], [0.969, 8.169, 15.602], [3.646, 7.812, 16.962]]}, "run_times": ["melt and quench of 2 cells with the learned potential PET-MAD, 64 runs (166 atoms): 2,622 to 7,358 s each on 4 vCPUs (AMD EPYC, Intel Xeon).", "r²SCAN relaxation, 128 runs (166 atoms): 108 to 1,376 s each on 16 vCPUs (AMD EPYC, Intel Xeon).", "HSE06 single point, 4 runs (166 atoms): 600 to 848 s each on 16 vCPUs (AMD EPYC, Intel Xeon)."]}